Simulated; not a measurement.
{"formula": "C7H8MnO7", "space_group": "P3_221", "property": "magnetic ground state among collinear orders", "method": {"name": "r²SCAN+rVV10", "program": "dft", "known_error": "On insulators without a U in our tests, it told rightly whether a magnet has a net moment or is an antiferromagnet in 124 of 135, missed measured ordered moments by 0.4 μB on average, and gave an order to 9 of 22 that really have none. Its competing phases and elements may have used any of our builds. Put on one zero, their energies agreed within 0.13 meV per atom in nine of ten, but about one magnetic run in fifty ended in another state."}, "notes": ["The moments are spins alone, and a site's is that within a sphere whose radius is about 0.4 of its atom's shortest bond.", "Without a U, the gap in r²SCAN+rVV10 of a compound with moments on an open d shell can be several times too narrow."], "caution": "Some of these results are doubtful; see the notes after them.", "structure": {"cell": {"a": 9.017, "c": 10.733}, "sites": [["Mn", "3a", 0.0305, 0, "2/3"], ["H", "6c", 0.0734, 0.4736, 0.6394], ["H", "6c", 0.128, 0.7492, 0.5506], ["H", "6c", 0.1835, 0.7967, 0.3609], ["H", "6c", 0.3024, 0.736, 0.4178], ["C", "3b", 0.2587, 0, "1/6"], ["C", "3b", 0.4221, 0, "1/6"], ["C", "3b", 0.7297, 0, "1/6"], ["C", "6c", 0.0411, 0.5185, 0.7233], ["C", "6c", 0.0448, 0.6741, 0.725], ["O", "3b", 0.8765, 0, "1/6"], ["O", "6c", 0.0551, 0.2196, 0.9295], ["O", "6c", 0.088, 0.7837, 0.6274], ["O", "6c", 0.1869, 0.7158, 0.421]], "relaxed_in": "r²SCAN+rVV10", "starting_structure": "a measured one from the Crystallography Open Database"}, "values": {"magnetic_order": "antiferromagnetic", "kind_of_order_is_decided_in_this_method": true, "net_moment_μB_per_formula_unit": 0.0, "site_moments_μB": {"Mn": [4.09, -4.09]}, "list_of_orders": [{"order": "the ground state's order (spins opposed in all of the Mn–Mn pairs at 3.62 Å and none at 9.02 Å)", "energy_meV_per_magnetic_atom": -23}, {"order": "spins opposed in 2/3 of the Mn–Mn pairs at 3.62 Å and none at 9.02 Å", "energy_meV_per_magnetic_atom": -15.1}, {"order": "spins opposed in 1/3 of the Mn–Mn pairs at 3.62 Å and none at 9.02 Å", "energy_meV_per_magnetic_atom": -7.6}, {"order": "spins opposed in none of the Mn–Mn pairs at 3.62 Å and 2/3 at 9.02 Å", "energy_meV_per_magnetic_atom": -1.3}, {"order": "parallel spins", "energy_meV_per_magnetic_atom": 0}]}, "ground_state": {"method": "r²SCAN+rVV10", "program": "dft", "energy_above_hull_meV_per_atom": 163}, "notes_on_the_results": {"notes": ["By their coarse meshes of k-points, the list's energies can be several meV off.", "Spins are opposed in all of the Mn–Mn pairs at 3.61 Å. The spins form alternating (001) layers, 3.6 Å apart.", "This is the lowest state found from five collinear starts. The list's distances and energies, per Mn, are from rougher runs with fewer k-points, on the structure relaxed from parallel spins. With the two compared states relaxed and with the full k-points, this state lies 23 meV per Mn below parallel spins."]}}